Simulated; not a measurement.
{"series": "A molecule breaks one of a surface atom's bonds (the etchant: H₂O; the proton's relay: none; the atom's end groups: F₃; the atom's bonds to the solid: 1; the earlier steps: 1 × HF; the kind of bond: one to the solid)", "what_changes": "the surface and its site", "about": "These values are gathered from the members' own records, and the series may have further members that aren't given here. A pair of members is compared in the methods that have both. The methods disagree on it if two put it in opposite orders, each by more than any stated margin, and it's otherwise too close to tell if one is within that margin. Signs are counted likewise. A percentage is null where the mean size is within the margin. Agreement between methods doesn't show that they're right.", "quantities": [{"quantity": "the barrier from the lowest earlier minimum on the surface to the saddle, in eV", "methods_and_checks": ["Plane-wave PAW DFT on slabs in the DFT code, with no zero-point terms. A learned potential proposed the structures, r²SCAN+rVV10 converged them, and any other method is a single point on those. Where 17 saddles from the same search were set against experiments, mostly for small molecules on silicon and metals, r²SCAN+rVV10's energy from the gas was off by 0.38 eV on average (70% of their mean size), and too low in 16. Against seven measured activation energies of eliminations from silanes, halodisilanes and germanes in the gas, r²SCAN+rVV10 with zero-point terms was off by 0.18 eV on average (8%), and missed our mark on the changes between like reactions (0.28 eV off, or about 100% of their mean size). On those molecules ωB97M-V (7%) and CCSD(T) (5%) met our marks. The highest step of one atom's removal didn't predict the measured activation energies of eight whole etches of Si and SiO₂, and missed our mark. Three of those, all by halogens or their atoms, had a stage for which no path to a stable product was found, and the other five were off by 0.8 eV on average (about 80%). RPBE has no dispersion term, so can put a state that dispersion binds, as it does a large adsorbed molecule, far too high. The methods' agreement is therefore also counted without it. A value “on a cluster” is a hybrid's on the slab, corrected to the named method on a cluster that is cut from it, and so isn't independent of that hybrid's."], "members": [{"member": "amorphous SiO₂ with 4.1 OH per nm²; site 2; (*O)SiF₃; bond to *O (a back bond)", "note": "Its own record lists a doubt.", "r²SCAN+rVV10": 1.19, "CCSD(T) on a cluster": 1.44, "HSE06-D3(BJ)": 1.23, "rev-vdW-DF2": 1.15, "RPBE": 1.33, "ωB97M-V": 1.32}, {"member": "α-quartz SiO₂(0001) with 9.7 geminal silanols per nm²; site 1; (*O)SiF₃; bond to *O (a back bond)", "r²SCAN+rVV10": 1.48, "CCSD(T) on a cluster": 1.76, "HSE06-D3(BJ)": 1.51, "rev-vdW-DF2": 1.5, "RPBE": 1.95, "ωB97M-V": 1.62}], "agreement": {"margin": 0.03, "all methods but CCSD(T) on a cluster and RPBE": {"on_each_member's_sign": {"agree": 2, "disagree": 0}, "on_each_pair's_order": {"agree": 1, "disagree": 0}}, "all methods": {"on_each_member's_sign": {"agree": 2, "disagree": 0}, "on_each_pair's_order": {"agree": 1, "disagree": 0}}, "HSE06-D3(BJ) against r²SCAN+rVV10": {"on_each_member's_sign": {"agree": 2, "disagree": 0}, "on_each_pair's_order": {"agree": 1, "disagree": 0}, "mean_difference": 0.035, "mean_absolute_difference_as_percent_of_the_mean_size": 2.6, "mean_absolute_difference_in_changes_between_members_as_percent_of_their_mean_size": 3.4}, "rev-vdW-DF2 against r²SCAN+rVV10": {"on_each_member's_sign": {"agree": 2, "disagree": 0}, "on_each_pair's_order": {"agree": 1, "disagree": 0}, "mean_difference": -0.01, "mean_absolute_difference_as_percent_of_the_mean_size": 2.2, "mean_absolute_difference_in_changes_between_members_as_percent_of_their_mean_size": 20.7}, "ωB97M-V against r²SCAN+rVV10": {"on_each_member's_sign": {"agree": 2, "disagree": 0}, "on_each_pair's_order": {"agree": 1, "disagree": 0}, "mean_difference": 0.135, "mean_absolute_difference_as_percent_of_the_mean_size": 10.1, "mean_absolute_difference_in_changes_between_members_as_percent_of_their_mean_size": 3.4}, "CCSD(T) on a cluster against r²SCAN+rVV10": {"on_each_member's_sign": {"agree": 2, "disagree": 0}, "on_each_pair's_order": {"agree": 1, "disagree": 0}, "mean_difference": 0.265, "mean_absolute_difference_as_percent_of_the_mean_size": 19.9, "mean_absolute_difference_in_changes_between_members_as_percent_of_their_mean_size": 10.3}, "RPBE against r²SCAN+rVV10": {"on_each_member's_sign": {"agree": 2, "disagree": 0}, "on_each_pair's_order": {"agree": 1, "disagree": 0}, "mean_difference": 0.305, "mean_absolute_difference_as_percent_of_the_mean_size": 22.8, "mean_absolute_difference_in_changes_between_members_as_percent_of_their_mean_size": 113.8}}}, {"quantity": "the largest rise on the whole way from the reactants to the products, any desorption included, in eV", "methods_and_checks": ["Plane-wave PAW DFT on slabs in the DFT code, with no zero-point terms. A learned potential proposed the structures, r²SCAN+rVV10 converged them, and any other method is a single point on those. Where 17 saddles from the same search were set against experiments, mostly for small molecules on silicon and metals, r²SCAN+rVV10's energy from the gas was off by 0.38 eV on average (70% of their mean size), and too low in 16. Against seven measured activation energies of eliminations from silanes, halodisilanes and germanes in the gas, r²SCAN+rVV10 with zero-point terms was off by 0.18 eV on average (8%), and missed our mark on the changes between like reactions (0.28 eV off, or about 100% of their mean size). On those molecules ωB97M-V (7%) and CCSD(T) (5%) met our marks. The highest step of one atom's removal didn't predict the measured activation energies of eight whole etches of Si and SiO₂, and missed our mark. Three of those, all by halogens or their atoms, had a stage for which no path to a stable product was found, and the other five were off by 0.8 eV on average (about 80%). RPBE has no dispersion term, so can put a state that dispersion binds, as it does a large adsorbed molecule, far too high. The methods' agreement is therefore also counted without it. A value “on a cluster” is a hybrid's on the slab, corrected to the named method on a cluster that is cut from it, and so isn't independent of that hybrid's."], "members": [{"member": "amorphous SiO₂ with 4.1 OH per nm²; site 2; (*O)SiF₃; bond to *O (a back bond)", "note": "Its own record lists a doubt.", "r²SCAN+rVV10": 1.19, "CCSD(T) on a cluster": 1.44, "HSE06-D3(BJ)": 1.23, "rev-vdW-DF2": 1.15, "RPBE": 1.33, "ωB97M-V": 1.32}, {"member": "α-quartz SiO₂(0001) with 9.7 geminal silanols per nm²; site 1; (*O)SiF₃; bond to *O (a back bond)", "r²SCAN+rVV10": 1.48, "CCSD(T) on a cluster": 1.76, "HSE06-D3(BJ)": 1.51, "rev-vdW-DF2": 1.5, "RPBE": 1.95, "ωB97M-V": 1.62}], "agreement": {"margin": 0.03, "all methods but CCSD(T) on a cluster and RPBE": {"on_each_member's_sign": {"agree": 2, "disagree": 0}, "on_each_pair's_order": {"agree": 1, "disagree": 0}}, "all methods": {"on_each_member's_sign": {"agree": 2, "disagree": 0}, "on_each_pair's_order": {"agree": 1, "disagree": 0}}, "HSE06-D3(BJ) against r²SCAN+rVV10": {"on_each_member's_sign": {"agree": 2, "disagree": 0}, "on_each_pair's_order": {"agree": 1, "disagree": 0}, "mean_difference": 0.035, "mean_absolute_difference_as_percent_of_the_mean_size": 2.6, "mean_absolute_difference_in_changes_between_members_as_percent_of_their_mean_size": 3.4}, "rev-vdW-DF2 against r²SCAN+rVV10": {"on_each_member's_sign": {"agree": 2, "disagree": 0}, "on_each_pair's_order": {"agree": 1, "disagree": 0}, "mean_difference": -0.01, "mean_absolute_difference_as_percent_of_the_mean_size": 2.2, "mean_absolute_difference_in_changes_between_members_as_percent_of_their_mean_size": 20.7}, "ωB97M-V against r²SCAN+rVV10": {"on_each_member's_sign": {"agree": 2, "disagree": 0}, "on_each_pair's_order": {"agree": 1, "disagree": 0}, "mean_difference": 0.135, "mean_absolute_difference_as_percent_of_the_mean_size": 10.1, "mean_absolute_difference_in_changes_between_members_as_percent_of_their_mean_size": 3.4}, "CCSD(T) on a cluster against r²SCAN+rVV10": {"on_each_member's_sign": {"agree": 2, "disagree": 0}, "on_each_pair's_order": {"agree": 1, "disagree": 0}, "mean_difference": 0.265, "mean_absolute_difference_as_percent_of_the_mean_size": 19.9, "mean_absolute_difference_in_changes_between_members_as_percent_of_their_mean_size": 10.3}, "RPBE against r²SCAN+rVV10": {"on_each_member's_sign": {"agree": 2, "disagree": 0}, "on_each_pair's_order": {"agree": 1, "disagree": 0}, "mean_difference": 0.305, "mean_absolute_difference_as_percent_of_the_mean_size": 22.8, "mean_absolute_difference_in_changes_between_members_as_percent_of_their_mean_size": 113.8}}}, {"quantity": "the saddle's energy from the gas, in eV", "methods_and_checks": ["Plane-wave PAW DFT on slabs in the DFT code, with no zero-point terms. A learned potential proposed the structures, r²SCAN+rVV10 converged them, and any other method is a single point on those. Where 17 saddles from the same search were set against experiments, mostly for small molecules on silicon and metals, r²SCAN+rVV10's energy from the gas was off by 0.38 eV on average (70% of their mean size), and too low in 16. Against seven measured activation energies of eliminations from silanes, halodisilanes and germanes in the gas, r²SCAN+rVV10 with zero-point terms was off by 0.18 eV on average (8%), and missed our mark on the changes between like reactions (0.28 eV off, or about 100% of their mean size). On those molecules ωB97M-V (7%) and CCSD(T) (5%) met our marks. The highest step of one atom's removal didn't predict the measured activation energies of eight whole etches of Si and SiO₂, and missed our mark. Three of those, all by halogens or their atoms, had a stage for which no path to a stable product was found, and the other five were off by 0.8 eV on average (about 80%). RPBE has no dispersion term, so can put a state that dispersion binds, as it does a large adsorbed molecule, far too high. The methods' agreement is therefore also counted without it. A value “on a cluster” is a hybrid's on the slab, corrected to the named method on a cluster that is cut from it, and so isn't independent of that hybrid's."], "members": [{"member": "amorphous SiO₂ with 4.1 OH per nm²; site 2; (*O)SiF₃; bond to *O (a back bond)", "note": "Its own record lists a doubt.", "r²SCAN+rVV10": 0.38, "CCSD(T) on a cluster": 0.7, "HSE06-D3(BJ)": 0.45, "rev-vdW-DF2": 0.39, "RPBE": 0.92, "ωB97M-V": 0.57}, {"member": "α-quartz SiO₂(0001) with 9.7 geminal silanols per nm²; site 1; (*O)SiF₃; bond to *O (a back bond)", "r²SCAN+rVV10": 0.77, "CCSD(T) on a cluster": 1.07, "HSE06-D3(BJ)": 0.88, "rev-vdW-DF2": 0.86, "RPBE": 1.56, "ωB97M-V": 0.94}], "agreement": {"margin": 0.03, "all methods but CCSD(T) on a cluster and RPBE": {"on_each_member's_sign": {"agree": 2, "disagree": 0}, "on_each_pair's_order": {"agree": 1, "disagree": 0}}, "all methods": {"on_each_member's_sign": {"agree": 2, "disagree": 0}, "on_each_pair's_order": {"agree": 1, "disagree": 0}}, "HSE06-D3(BJ) against r²SCAN+rVV10": {"on_each_member's_sign": {"agree": 2, "disagree": 0}, "on_each_pair's_order": {"agree": 1, "disagree": 0}, "mean_difference": 0.09, "mean_absolute_difference_as_percent_of_the_mean_size": 15.7, "mean_absolute_difference_in_changes_between_members_as_percent_of_their_mean_size": 10.3}, "rev-vdW-DF2 against r²SCAN+rVV10": {"on_each_member's_sign": {"agree": 2, "disagree": 0}, "on_each_pair's_order": {"agree": 1, "disagree": 0}, "mean_difference": 0.05, "mean_absolute_difference_as_percent_of_the_mean_size": 8.7, "mean_absolute_difference_in_changes_between_members_as_percent_of_their_mean_size": 20.5}, "ωB97M-V against r²SCAN+rVV10": {"on_each_member's_sign": {"agree": 2, "disagree": 0}, "on_each_pair's_order": {"agree": 1, "disagree": 0}, "mean_difference": 0.18, "mean_absolute_difference_as_percent_of_the_mean_size": 31.3, "mean_absolute_difference_in_changes_between_members_as_percent_of_their_mean_size": 5.1}, "CCSD(T) on a cluster against r²SCAN+rVV10": {"on_each_member's_sign": {"agree": 2, "disagree": 0}, "on_each_pair's_order": {"agree": 1, "disagree": 0}, "mean_difference": 0.31, "mean_absolute_difference_as_percent_of_the_mean_size": 53.9, "mean_absolute_difference_in_changes_between_members_as_percent_of_their_mean_size": 5.1}, "RPBE against r²SCAN+rVV10": {"on_each_member's_sign": {"agree": 2, "disagree": 0}, "on_each_pair's_order": {"agree": 1, "disagree": 0}, "mean_difference": 0.665, "mean_absolute_difference_as_percent_of_the_mean_size": 115.7, "mean_absolute_difference_in_changes_between_members_as_percent_of_their_mean_size": 64.1}}}, {"quantity": "the adsorption energy, in eV", "methods_and_checks": ["Plane-wave PAW DFT on slabs in the DFT code, with no zero-point terms. A learned potential proposed the structures, r²SCAN+rVV10 converged them, and any other method is a single point on those. Where 17 saddles from the same search were set against experiments, mostly for small molecules on silicon and metals, r²SCAN+rVV10's energy from the gas was off by 0.38 eV on average (70% of their mean size), and too low in 16. Against seven measured activation energies of eliminations from silanes, halodisilanes and germanes in the gas, r²SCAN+rVV10 with zero-point terms was off by 0.18 eV on average (8%), and missed our mark on the changes between like reactions (0.28 eV off, or about 100% of their mean size). On those molecules ωB97M-V (7%) and CCSD(T) (5%) met our marks. The highest step of one atom's removal didn't predict the measured activation energies of eight whole etches of Si and SiO₂, and missed our mark. Three of those, all by halogens or their atoms, had a stage for which no path to a stable product was found, and the other five were off by 0.8 eV on average (about 80%). RPBE has no dispersion term, so can put a state that dispersion binds, as it does a large adsorbed molecule, far too high. The methods' agreement is therefore also counted without it. A value “on a cluster” is a hybrid's on the slab, corrected to the named method on a cluster that is cut from it, and so isn't independent of that hybrid's."], "members": [{"member": "amorphous SiO₂ with 4.1 OH per nm²; site 2; (*O)SiF₃; bond to *O (a back bond)", "note": "Its own record lists a doubt.", "CCSD(T) on a cluster": -0.74, "HSE06-D3(BJ)": -0.78, "rev-vdW-DF2": -0.75, "RPBE": -0.42, "ωB97M-V": -0.75}, {"member": "α-quartz SiO₂(0001) with 9.7 geminal silanols per nm²; site 1; (*O)SiF₃; bond to *O (a back bond)", "r²SCAN+rVV10": -0.71, "CCSD(T) on a cluster": -0.69, "HSE06-D3(BJ)": -0.64, "rev-vdW-DF2": -0.63, "RPBE": -0.38, "ωB97M-V": -0.67}]}, {"quantity": "the reaction energy, in eV", "methods_and_checks": ["Plane-wave PAW DFT on slabs in the DFT code, with no zero-point terms. A learned potential proposed the structures, r²SCAN+rVV10 converged them, and any other method is a single point on those. Where 17 saddles from the same search were set against experiments, mostly for small molecules on silicon and metals, r²SCAN+rVV10's energy from the gas was off by 0.38 eV on average (70% of their mean size), and too low in 16. Against seven measured activation energies of eliminations from silanes, halodisilanes and germanes in the gas, r²SCAN+rVV10 with zero-point terms was off by 0.18 eV on average (8%), and missed our mark on the changes between like reactions (0.28 eV off, or about 100% of their mean size). On those molecules ωB97M-V (7%) and CCSD(T) (5%) met our marks. The highest step of one atom's removal didn't predict the measured activation energies of eight whole etches of Si and SiO₂, and missed our mark. Three of those, all by halogens or their atoms, had a stage for which no path to a stable product was found, and the other five were off by 0.8 eV on average (about 80%). RPBE has no dispersion term, so can put a state that dispersion binds, as it does a large adsorbed molecule, far too high. The methods' agreement is therefore also counted without it. A value “on a cluster” is a hybrid's on the slab, corrected to the named method on a cluster that is cut from it, and so isn't independent of that hybrid's."], "members": [{"member": "amorphous SiO₂ with 4.1 OH per nm²; site 2; (*O)SiF₃; bond to *O (a back bond)", "note": "Its own record lists a doubt. It's to the lowest product found. The path's own is +0.33 eV in r²SCAN+rVV10.", "r²SCAN+rVV10": 0.2, "CCSD(T) on a cluster": 0.24, "HSE06-D3(BJ)": 0.21, "rev-vdW-DF2": 0.11, "RPBE": -0.19, "ωB97M-V": 0.22}, {"member": "α-quartz SiO₂(0001) with 9.7 geminal silanols per nm²; site 1; (*O)SiF₃; bond to *O (a back bond)", "note": "It's to the lowest product found. The path's own is +0.20 eV in r²SCAN+rVV10.", "r²SCAN+rVV10": 0.15, "CCSD(T) on a cluster": 0.19, "HSE06-D3(BJ)": 0.09, "rev-vdW-DF2": -0.04, "RPBE": -0.72, "ωB97M-V": 0.17}], "agreement": {"margin": 0.03, "all methods but CCSD(T) on a cluster and RPBE": {"on_each_member's_sign": {"agree": 1, "disagree": 1}, "on_each_pair's_order": {"agree": 1, "disagree": 0}}, "all methods": {"on_each_member's_sign": {"agree": 0, "disagree": 2}, "on_each_pair's_order": {"agree": 1, "disagree": 0}}, "HSE06-D3(BJ) against r²SCAN+rVV10": {"on_each_member's_sign": {"agree": 2, "disagree": 0}, "on_each_pair's_order": {"agree": 1, "disagree": 0}, "mean_difference": -0.025, "mean_absolute_difference_as_percent_of_the_mean_size": 20.0, "mean_absolute_difference_in_changes_between_members_as_percent_of_their_mean_size": 140.0}, "rev-vdW-DF2 against r²SCAN+rVV10": {"on_each_member's_sign": {"agree": 1, "disagree": 1}, "on_each_pair's_order": {"agree": 1, "disagree": 0}, "mean_difference": -0.14, "mean_absolute_difference_as_percent_of_the_mean_size": 80.0, "mean_absolute_difference_in_changes_between_members_as_percent_of_their_mean_size": 200.0}, "ωB97M-V against r²SCAN+rVV10": {"on_each_member's_sign": {"agree": 2, "disagree": 0}, "on_each_pair's_order": {"agree": 1, "disagree": 0}, "mean_difference": 0.02, "mean_absolute_difference_as_percent_of_the_mean_size": 11.4, "mean_absolute_difference_in_changes_between_members_as_percent_of_their_mean_size": 0.0}, "CCSD(T) on a cluster against r²SCAN+rVV10": {"on_each_member's_sign": {"agree": 2, "disagree": 0}, "on_each_pair's_order": {"agree": 1, "disagree": 0}, "mean_difference": 0.04, "mean_absolute_difference_as_percent_of_the_mean_size": 22.9, "mean_absolute_difference_in_changes_between_members_as_percent_of_their_mean_size": 0.0}, "RPBE against r²SCAN+rVV10": {"on_each_member's_sign": {"agree": 0, "disagree": 2}, "on_each_pair's_order": {"agree": 1, "disagree": 0}, "mean_difference": -0.63, "mean_absolute_difference_as_percent_of_the_mean_size": 360.0, "mean_absolute_difference_in_changes_between_members_as_percent_of_their_mean_size": 960.0}}}]}